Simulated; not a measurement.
{"formula": "ZrSi2O6", "space_group": "C2/c", "property": "point defect", "of": {"defect": "F on O's site", "site": ["O", "8f", 0.1447, 0.2553, 0.2124]}, "method": {"name": "r²SCAN supercell at one k-point, searched from several starting structures in PBEsol, corrected for its size, and set against HSE06's band edges", "program": "VASP 6.6.1, with our DFT code for the band edges and the permittivity, and pydefect 0.10.1 for the correction"}, "notes": ["The remaining notes are on the crystal's structure and ground state.", "The gap in r²SCAN is typically 20 to 30% too narrow, by our tests."], "caution": "Some of these results are doubtful; see the notes after them.", "values": {"host_band_gap_eV": 6.79, "stable_charges": [1, 0, -1], "further_charges_may_be_stable": true, "transition_levels": [{"charges": "+1/0", "above_valence_band_eV": 4.62, "below_conduction_band_eV": 2.16, "kind": "electron localised at the defect"}, {"charges": "0/-1", "above_valence_band_eV": null, "below_conduction_band_eV": null}], "formation_energy_with_fermi_level_at_valence_band_top_eV": {"+1": -3.65, "0": 0.97, "-1": 7.32}, "formation_energy_with_fermi_level_in_mid_gap_eV": -0.25, "growth_for_these_energies": {"favours_the_defect": "most", "chemical_potentials_from_elements_at_0_K_eV": {"F": -4.46, "O": -4.53}, "in_equilibrium_with": ["the phases into which the crystal would decompose, in its place", "elemental Si", "solid ZrSiO₄ from the Materials Project", "solid ZrF₄ from the Materials Project"]}, "unpaired_electrons": {"+1": 0, "0": 1, "-1": 0}, "capture_of_a_carrier": {"charge_before": 0, "captures": "hole", "zero_phonon_line_eV": 4.62, "relaxation_energy_eV": 1.08, "mean_phonon_energy_meV": 86, "huang_rhys_factor": 12.5, "classical_barrier_to_nonradiative_capture_eV": 2.92, "emission_peak_if_radiative_eV": 3.55, "emission_width_at_300_K_eV": 0.74}}, "structure": {"cell": {"a": 9.901, "b": 9.202, "c": 5.373, "beta": 109.2}, "sites": [["Zr", "4e", 0, 0.1175, 0.25], ["Si", "8f", 0.2011, 0.4208, 0.2432], ["O", "8f", 0.1228, 0.0643, 0.6418], ["O", "8f", 0.1447, 0.2553, 0.2124], ["O", "8f", 0.1442, 0.4998, 0.9595]], "relaxed_in": "r²SCAN", "starting_structure": "a calculated one from the Alexandria database"}, "ground_state": {"method": "r²SCAN", "program": "our DFT code", "energy_above_hull_meV_per_atom": 58, "magnetic_order": "none"}, "notes_on_the_results": {"notes": ["Charges from +1 to −3 were calculated, in a supercell of 72 atoms whose images lie 9.9 Å apart. There, at one mean-value k-point, away from Γ, VASP relaxed 22 defect structures with PBEsol, and then, with r²SCAN, the best at each charge that the defect held. A relaxation stops, often at its first step in the second functional, once it is predicted to gain under 4 meV more in the first or 8 meV in the second, and that gain is counted. One that runs out of steps may have up to 50 meV left. The size correction (after Kumagai and Oba) uses a static permittivity of 6.6 to 8.1 by axis. Of three sites it is on the one that is lowest at a charge of +1, by 0.45 and 0.76 eV in PBEsol. Its other charges were started only there, and on another site its levels may differ.", "Aligned by the mean electrostatic potential, HSE06's valence-band top lies 0.82 eV below r²SCAN's, and its conduction-band bottom 0.38 eV above r²SCAN's, whose gap is 5.58 eV with the supercell's settings. Unless it is said below, a deep level stays put while those edges move, so its depth changes by that edge's shift.", "At the level (+1/0) the electron is localised on a single Zr (one with 1 F and 5 O neighbours). Its energy is taken from the orbital that it fills, in the distorted cell with that orbital empty, since r²SCAN would spread it out, and moves with the conduction-band bottom from r²SCAN to HSE06. The level (0/−1) isn't settled, since if the localised electron comes out too deep, it comes out too near the conduction band. The crossing (+1/−1) doesn't depend on that, and lies 5.48 eV above the valence-band top.", "At a charge of +1, it has 1 Si at 1.66 Å and 1 Zr at 2.26 Å, where O had 1 Si at 1.61 Å and 1 Zr at 1.97 Å. At a charge of −1, it has 1 Zr at 2.00 Å and 1 O at 2.42 Å, where O had 1 Si at 1.61 Å and 1 Zr at 1.97 Å (of which 1 Si is now 2.50 Å away), and lies 1.3 Å off the site. At a charge of −2, with one unpaired electron and 86% of the atoms' spin on two Zr, it has 1 Zr at 2.02 Å, 1 O at 2.43 Å and 1 Si at 2.45 Å, where O had 1 Si at 1.61 Å and 1 Zr at 1.97 Å, and lies 1.3 Å off the site. At a charge of 0 the defect has the localised electron. 82% of its orbital is on one Zr. The Zr's 5 bonds to O, of 1.95 to 2.20 Å, lengthen by between 0.03 and 0.13 Å, and its bond to F, of 2.26 Å, lengthens by 0.06 Å.", "These energies put the crystal 58 meV per atom above its competing phases of other formulas, so it is taken as level with them, which narrows the chemical potentials' range or fixes them.", "At a charge of 0 the defect can capture a hole from the valence-band top, which frees 4.62 eV. The atoms then move, by 1.9 amu^½ Å in mass-weighted distance, and give 1.08 eV to phonons, so the emission peaks at 3.55 eV. Of that relaxation, 0.39 eV is the correction for the cell's size, mostly for the ions' polarisation beyond it. The motion and its forces are only those within the cell. By the forces that set off that motion, the phonons' mean energy is 86 meV, and so the Huang–Rhys factor is 13. That makes the band 0.72 eV wide at half its height in the cold, and 0.74 eV at 300 K. The two states' parabolas cross 2.9 eV up, which is the classical barrier to capture without light. Any error in HSE06's gap passes into these energies. Stiff modes rule the phonons' mean energy, so the Huang–Rhys factor is a lower bound. The hole is taken from its band's edge, though by this method it first traps itself in this crystal, by 0.84 eV, which would lower the zero-phonon line by as much. In our tests in GaN, this method's emission peaks were 0.15 to 0.9 eV too low.", "A charge more negative than −1 would be unusual for this defect, and isn't counted. Its last electrons may be trapped on the host's atoms beside it. By this method an electron also traps itself in the perfect crystal, by 0.96 eV, so no more than the rest of its depth binds it to the defect. Whether a charge more negative than −1 is stable isn't known, since that turns on an energy that this method can't give.", "These numbers aren't settled, and are only for information. With the Fermi level at the valence-band top, the formation energy came out at 13.83 eV at a charge of −2. Counted from the valence-band top, the runs put the level (0/−1) at 6.34 eV and the level (−1/−2) at 6.51 eV.", "F₂ and O₂ are taken as no richer than at 1000 K and 1 bar, and all else is at 0 K. With the Fermi level less than 3.65 eV above the valence-band top its energy is below zero, so it would form until it had pushed the Fermi level back. No growth is in equilibrium with so unstable a crystal. Its own atoms' chemical potentials are on average 0.06 eV higher than those that are used, and one element's may be many times that, which would shift the formation energies, but not the levels.", "The charge 0 may not be stable, since its electron moves with a band edge that may lie far beyond HSE06's. Only the nearest neighbours are listed, so longer bonds may be left out. HSE06 often makes so wide a gap too narrow, by a few tenths of an eV or, in the widest, by over 2 eV, so levels may lie further from one edge or both than is given, and one just inside the true gap may be missed. The edges' error also passes into the formation energies of charged states, and of those with a shallow or localised carrier."], "on_the_method": {"known_error": "Twenty donors' levels were 0.15 eV from measured ones on average, but the seven deeper than 0.1 eV were 0.4 off and the worst 1.4; formation energies were 0.5 eV off for Schottky and Frenkel pairs, nearly all in halides, and a like calculation of neutral oxygen vacancies was 0.8 eV off."}}, "run_times": {"this_property": ["Our DFT code, r²SCAN single point (18 atoms, 45 k-points): 8 s on 4 vCPUs (Intel Xeon 6975P-C).", "Our DFT code, HSE06 single point with band energies (18 atoms, 24 k-points, bands at 3 k-points): 52 s on 16 vCPUs (Intel Xeon).", "Our DFT code, r²SCAN single point with band energies (18 atoms, 90 k-points, bands at 4 k-points): 53 s on 4 vCPUs (AMD EPYC 7R43).", "Our DFT code, r²SCAN DFPT Γ-point phonons, permittivity and Born charges with their ground state (18 atoms, 45 k-points, further k-points of its own for the field's response): 26 s on 16 vCPUs (AMD EPYC).", "pydefect, finite-size charge corrections, 27 runs: 2 to 4 s each on 4 vCPUs (AMD EPYC), summing to 73 s.", "Its runs, timed or not, include those on the perfect crystal, and any on an element, but not those behind its hull of competing phases."]}}